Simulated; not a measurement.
{"molecule": "BH2(OEt)", "what": "How ethoxyborane ionises, takes up an electron and breaks into ions, in the gas", "formula": "C2H7BO", "ligands": {"OEt": "ethoxo"}, "about": "Each species is calculated as one molecule in vacuum, in its lowest form found. Molecules are chosen to fill series, and some have never been made.", "series": ["The ions of MH2(OEt), in the gas", "The ions of B(OEt)X2, in the gas", "The ions of BH2X, in the gas", "The ions of BHₙ(OEt), in the gas", "The ions of BH₃₋ₙ(OEt)ₙ, in the gas", "Ions by the loss of H from MH2(OEt), in the gas", "Ions by the loss of X from B(OEt)X2, in the gas", "Ions by the loss of H from BH2X, in the gas", "Ions by the loss of OEt from MH2(OEt), in the gas", "Ions by the loss of OEt from B(OEt)X2, in the gas", "Ions by the loss of X from BH2X, in the gas", "Ions by the loss of OEt from BHₙ(OEt), in the gas"], "method": {"program": "PySCF 2.15.1, with density fitting. Our own code converges most of its orbitals, by direct minimisation, moves the atoms, and does some of its sums in a faster order.", "structures": "Relaxed in ωB97X-D3(BJ) and def2-TZVP (def2-SVP on C and H past 12 atoms), with core potentials beyond Kr, and with diffuse s and p functions for an anion. Differences of its forces gave the harmonic vibrations. Hirshfeld's charges and spins rest on spherical, spin-restricted Hartree–Fock atoms in their ground configurations, with fractional fillings.", "search": "A neutral's shapes, conformers and spins were searched with the learned potential OrbMol-v2, and then with DFT. Each ion was relaxed in its likely spins, first in def2-SVP, from the neutral's structure, from forms that the potential proposed and, with up to 8 atoms, from stretched and bent ones. It's the lowest form that any start reached, even if its bonds changed. Other isomers weren't searched for, and may lie lower.", "energies": "Differences of single points on those structures, with all electrons and scalar relativity (X2C), in x2c-TZVPPall with diffuse s, p and d functions (on H, x2c-TZVPall with a diffuse s). Each electronic state is the lowest found in ωB97X-D3(BJ), and the other methods start from it. Open shells are unrestricted, and so is a singlet where that was found to lower it. The main method is ωB97M-V, whose VV10 term is added after convergence, and B2GP-PLYP is a double hybrid. Each species has the spin that is lowest in ωB97M-V, unless all three other functionals put another lower. PBE0, and r²SCAN more so, tend to spread a hole or an extra electron too widely, which makes such ions too stable. An anion counts only if it holds its electron, in ωB97M-V and at its own structure, since the energy of one that doesn't depends on the basis.", "CCSD(T)": "On BHandHLYP's determinant of the same state, in x2c-QZVPPall with diffuse s to f functions (on H, x2c-TZVPPall with diffuse s and p). The empty orbitals are cut to the natural ones with fillings over about 10⁻⁴, and MP2 adds the rest. The valence is correlated, with the outer core of groups 1 to 12 and the filled d shell of groups 13 and 14. It isn't extrapolated to a complete basis.", "shared_terms": "Every method's value includes the same spin–orbit shift, from two-component X2C with Boettger's screening, in a split-valence basis, with 30% exact and 70% non-collinear Slater exchange, whose spin part is scaled where a transition metal's spin would otherwise change. In tests that scaling itself lowered a state by up to 0.14 eV (2% of an ionisation energy), and which states had it isn't recorded. The shift can also miss much of a degenerate level's lowering, which matters most in small radicals of heavy metals. Adiabatic values and thresholds are for 0 K, with the same unscaled zero-point energies. Vertical ones have none. An affinity is positive where the anion lies below the neutral.", "neutrals_whose_search_was_refined_in_PBE0-D3(BJ)_in_dft": ["BH2(OEt)", "BH(OEt)", "BH2", "OEt"]}, "checks_against_measurements": ["On 58 measured vertical ionisation energies of main-group molecules (all closed-shell, and mostly halides, hydrides and organics), ωB97M-V is off by a mean of 0.14 eV (1.3%), which passes the limit of 3% that was set beforehand, as do its trends. It had no case like this one, so this counts as unchecked.", "On 34 measured adiabatic ionisation energies of main-group molecules (mostly small hydrides, halides and alkyls, and none of Ga, In, Sn or Zn), ωB97M-V is off by a mean of 0.16 eV (1.6%), which passes the limit of 3% that was set beforehand, as do its trends. It had no case like this one, so this counts as unchecked.", "On 16 measured thresholds of dissociative ionisation (of halomethanes, three hydrides and three carbonyls), ωB97M-V is off by a mean of 0.25 eV (2.1%), which passes the limit of 3% that was set beforehand, as do its trends. It had no case like this one, so this counts as unchecked.", "Vertical affinities and the other thresholds have no check of their own."], "check_of_the_search": "120 of these molecules, of up to 25 atoms, were drawn at random and calculated again from other starts, with twice the search. Of 63 main-group ones, 59 kept their ionisation energies and adiabatic affinity within 0.05 eV (about 0.5% of an ionisation energy), and in 1 a value changed by over 0.2 eV or only one search found the ion. Of 57 with a transition metal, 54 kept their ionisation energies and adiabatic affinity within 0.05 eV (about 0.5% of an ionisation energy), and in none a value changed by over 0.2 eV or only one search found the ion.", "check_in_a_second_code": "Psi4 1.11 repeated ωB97M-V's single points for 56 small molecules drawn at random, from its own first guess and with no search for the electronic state. Of 99 adiabatic ionisation energies and affinities, 88 agree within 0.02 eV (about 0.2% of an ionisation energy, or 1% of an affinity), and 9 differ by over 0.1 eV. In 8 of those Psi4's total energies are the higher, as they would be if it stopped in a higher state. The median difference is 0.3 meV. ", "doubts": ["Some of these results are doubtful; see the notes after them."], "ionisation": {"vertical_ionisation_energy": {"eV": {"ωB97M-V": 11.14, "PBE0-D3(BJ)": 10.9, "r²SCAN-D4": 10.66, "B2GP-PLYP-D3(BJ)": 11.3, "CCSD(T)": 11.38}, "agreement": "They agree on its sign, and span 0.72 eV (6% of ωB97M-V's).", "of_which_eV": {"spin–orbit": 0.0}}, "adiabatic_ionisation_energy": {"eV": {"ωB97M-V": 10.1, "PBE0-D3(BJ)": 9.89, "r²SCAN-D4": 9.7, "B2GP-PLYP-D3(BJ)": 10.19, "CCSD(T)": 10.33}, "agreement": "They agree on its sign, and span 0.63 eV (6% of ωB97M-V's).", "of_which_eV": {"zero-point": -0.18, "spin–orbit": 0.0}}, "the_ion's_relaxation_from_the_neutral's_structure_in_ωB97M-V_eV": -0.85, "the_orbital_that_is_emptied_in_ωB97M-V": {"percent_on": {"O 2p": 40, "H 1s": 37, "B 2p": 12, "C 2p": 5}, "rms_radius_Å": 1.6, "without_that_electron_it_is_a": "doublet"}}, "attachment": {"notes": ["At the neutral's structure, BH2(OEt)⁻ isn't bound in these calculations, so no vertical affinity is given.", "No form of BH2(OEt)⁻ was found that holds its electron and lies less than 1 eV above BH2(OEt), in ωB97X-D3(BJ) and without zero-point energy."]}, "breaking": {"a_threshold_is": "The least energy that an electron has to bring, for two parts at rest in their lowest forms. An ion can appear later than that, since no barrier or rate of breaking is calculated, and attachment happens only at the molecule's resonances, which aren't calculated either. A negative threshold means that the step gives out energy. To break a bond into neutrals or an ion pair, an electron usually has to excite the molecule first, which can take several eV more than the energy given. Only the breaks that are listed were calculated, and another, such as one within a ligand or the loss of H2 or HX, may need less.", "breaks": [{"parts": [{"species": "BH(OEt)", "name": "ethoxohydridoboron", "spins": {"BH(OEt)": "doublet", "BH(OEt)⁺": "singlet", "BH(OEt)⁻": "singlet"}, "in_ωB97M-V_eV": {"adiabatic ionisation energy": 6.03}}, {"species": "H", "name": "hydrogen atom", "spins": {"H": "doublet", "H⁺": "singlet", "H⁻": "singlet"}, "in_ωB97M-V_eV": {"adiabatic ionisation energy": 13.45, "adiabatic electron affinity": 0.76}}], "thresholds": [{"bond dissociation energy at 0 K": "BH2(OEt) → BH(OEt) + H", "eV": {"ωB97M-V": 4.47, "PBE0-D3(BJ)": 4.25, "r²SCAN-D4": 4.21, "B2GP-PLYP-D3(BJ)": 4.35, "CCSD(T)": 4.43}, "agreement": "They agree on its sign, and span 0.26 eV (6% of ωB97M-V's).", "of_which_eV": {"zero-point": -0.3, "spin–orbit": 0.0}}, {"dissociative ionisation": "e⁻ + BH2(OEt) → BH(OEt)⁺ + H + 2 e⁻", "eV": {"ωB97M-V": 10.49, "PBE0-D3(BJ)": 10.53, "r²SCAN-D4": 10.55, "B2GP-PLYP-D3(BJ)": 10.44, "CCSD(T)": 10.58}, "agreement": "They agree on its sign, and span 0.14 eV (1% of ωB97M-V's).", "of_which_eV": {"zero-point": -0.27, "spin–orbit": 0.0}, "dissociation_energy_of_BH2(OEt)⁺_into_these_in_ωB97M-V_eV": 0.39}, {"dissociative ionisation": "e⁻ + BH2(OEt) → BH(OEt) + H⁺ + 2 e⁻", "eV": {"ωB97M-V": 17.92, "PBE0-D3(BJ)": 17.88, "r²SCAN-D4": 17.82, "B2GP-PLYP-D3(BJ)": 17.93, "CCSD(T)": 18.03}, "agreement": "They agree on its sign, and span 0.21 eV (1% of ωB97M-V's).", "of_which_eV": {"zero-point": -0.3, "spin–orbit": 0.0}, "dissociation_energy_of_BH2(OEt)⁺_into_these_in_ωB97M-V_eV": 7.82}, {"dissociative attachment": "e⁻ + BH2(OEt) → BH(OEt)⁻ + H", "eV": {"ωB97M-V": 4.31, "PBE0-D3(BJ)": 4.27, "r²SCAN-D4": 4.27, "B2GP-PLYP-D3(BJ)": 4.38, "CCSD(T)": 4.27}, "agreement": "They agree on its sign, and span 0.11 eV (3% of ωB97M-V's).", "of_which_eV": {"zero-point": -0.36, "spin–orbit": 0.0}}, {"dissociative attachment": "e⁻ + BH2(OEt) → BH(OEt) + H⁻", "eV": {"ωB97M-V": 3.71, "PBE0-D3(BJ)": 3.66, "r²SCAN-D4": 3.53, "B2GP-PLYP-D3(BJ)": 3.85, "CCSD(T)": 3.71}, "agreement": "They agree on its sign, and span 0.32 eV (9% of ωB97M-V's).", "of_which_eV": {"zero-point": -0.3, "spin–orbit": 0.0}}, {"ion pair": "e⁻ + BH2(OEt) → BH(OEt)⁺ + H⁻ + e⁻", "eV": {"ωB97M-V": 9.73, "PBE0-D3(BJ)": 9.95, "r²SCAN-D4": 9.87, "B2GP-PLYP-D3(BJ)": 9.93, "CCSD(T)": 9.86}, "agreement": "They agree on its sign, and span 0.22 eV (2% of ωB97M-V's).", "of_which_eV": {"zero-point": -0.27, "spin–orbit": 0.0}}]}, {"parts": [{"species": "BH2", "name": "boron dihydride", "spins": {"BH2": "doublet", "BH2⁺": "singlet", "BH2⁻": "triplet"}, "in_ωB97M-V_eV": {"adiabatic ionisation energy": 8.16, "adiabatic electron affinity": 0.27}}, {"species": "OEt", "name": "ethoxyl radical", "spins": {"OEt": "doublet", "OEt⁺": "singlet", "OEt⁻": "singlet"}, "in_ωB97M-V_eV": {"adiabatic ionisation energy, to OEt⁺ (rearranged)": 6.28, "adiabatic electron affinity": 1.55}, "notes": ["OEt⁺ has 1 stretched or broken C–H bond (1.89 Å) and 1 new O–H contact at a bonding distance (0.98 Å).", "In the search's def2-SVP, the lowest form with the neutral's bonds is a triplet 3.9 eV higher, which may not be a minimum."]}], "thresholds": [{"bond dissociation energy at 0 K": "BH2(OEt) → BH2 + OEt", "eV": {"ωB97M-V": 5.99, "PBE0-D3(BJ)": 5.77, "r²SCAN-D4": 5.65, "B2GP-PLYP-D3(BJ)": 5.95, "CCSD(T)": 6.03}, "agreement": "They agree on its sign, and span 0.38 eV (6% of ωB97M-V's).", "of_which_eV": {"zero-point": -0.37, "spin–orbit": 0.0}}, {"dissociative ionisation": "e⁻ + BH2(OEt) → BH2⁺ + OEt + 2 e⁻", "eV": {"ωB97M-V": 14.15, "PBE0-D3(BJ)": 14.2, "r²SCAN-D4": 14.2, "B2GP-PLYP-D3(BJ)": 14.16, "CCSD(T)": 14.24}, "agreement": "They agree on its sign, and span 0.09 eV (1% of ωB97M-V's).", "of_which_eV": {"zero-point": -0.29, "spin–orbit": 0.0}, "dissociation_energy_of_BH2(OEt)⁺_into_these_in_ωB97M-V_eV": 4.05}, {"dissociative ionisation": "e⁻ + BH2(OEt) → BH2 + OEt⁺ (rearranged) + 2 e⁻", "eV": {"ωB97M-V": 12.27, "PBE0-D3(BJ)": 12.18, "r²SCAN-D4": 12.1, "B2GP-PLYP-D3(BJ)": 12.24, "CCSD(T)": 12.34}, "agreement": "They agree on its sign, and span 0.24 eV (2% of ωB97M-V's).", "of_which_eV": {"zero-point": -0.26, "spin–orbit": 0.0}, "dissociation_energy_of_BH2(OEt)⁺_into_these_in_ωB97M-V_eV": 2.17}, {"dissociative attachment": "e⁻ + BH2(OEt) → BH2⁻ + OEt", "eV": {"ωB97M-V": 5.72, "PBE0-D3(BJ)": 5.37, "r²SCAN-D4": 5.17, "B2GP-PLYP-D3(BJ)": 5.81, "CCSD(T)": 5.77}, "agreement": "They agree on its sign, and span 0.64 eV (11% of ωB97M-V's).", "of_which_eV": {"zero-point": -0.4, "spin–orbit": 0.0}}, {"dissociative attachment": "e⁻ + BH2(OEt) → BH2 + OEt⁻", "eV": {"ωB97M-V": 4.45, "PBE0-D3(BJ)": 4.31, "r²SCAN-D4": 4.16, "B2GP-PLYP-D3(BJ)": 4.35, "CCSD(T)": 4.37}, "agreement": "They agree on its sign, and span 0.29 eV (7% of ωB97M-V's).", "of_which_eV": {"zero-point": -0.37, "spin–orbit": 0.0}}, {"ion pair": "e⁻ + BH2(OEt) → BH2⁻ + OEt⁺ (rearranged) + e⁻", "eV": {"ωB97M-V": 12.0, "PBE0-D3(BJ)": 11.78, "r²SCAN-D4": 11.61, "B2GP-PLYP-D3(BJ)": 12.09, "CCSD(T)": 12.08}, "agreement": "They agree on its sign, and span 0.48 eV (4% of ωB97M-V's).", "of_which_eV": {"zero-point": -0.28, "spin–orbit": 0.0}}]}], "notes": ["In ωB97M-V the lowest dissociative ionisation here is e⁻ + BH2(OEt) → BH(OEt)⁺ + H + 2 e⁻, at 10.49 eV. It's the lowest in the other methods too.", "In ωB97M-V the lowest dissociative attachment here is e⁻ + BH2(OEt) → BH(OEt) + H⁻, at 3.71 eV. It's the lowest in the other methods too."]}, "structures": [{"species": "BH2(OEt)", "spin": "singlet", "in_ωB97X-D3(BJ)": {"parts": [{"part": "B", "count": 1, "Hirshfeld_charge_e": 0.19}, {"part": "H", "count": 2, "distances_Å": {"B–H": 1.197}, "Hirshfeld_charge_e": -0.06}, {"part": "OEt", "count": 1, "distances_Å": {"B–O": 1.344}, "Hirshfeld_charge_e": -0.06}], "angles_degrees": {"H–B–H": [123], "H–B–O": [117, 120]}, "zero_point_energy_eV": 2.527, "atoms_Å": "B 0.000 0.000 0.000; H 0.633 -0.492 -0.889; H -0.795 -0.624 0.654; C 0.506 2.373 2.398; C -0.473 1.989 1.306; O 0.210 1.303 0.254; H -0.004 2.945 3.177; H 1.313 2.983 1.988; H 0.943 1.481 2.854; H -1.271 1.350 1.700; H -0.928 2.879 0.863"}}, {"species": "BH2(OEt)⁺", "spin": "doublet", "⟨S²⟩_in_ωB97M-V": 0.76, "starts_relaxed": {"by the learned potential": 26, "by DFT": 2}, "in_ωB97X-D3(BJ)": {"parts": [{"part": "B", "count": 1, "Hirshfeld_charge_e": 0.37, "Hirshfeld_spin": 0.11}, {"part": "H", "count": 2, "distances_Å": {"B–H": 1.223}, "Hirshfeld_charge_e": 0.09, "Hirshfeld_spin": 0.17}, {"part": "OEt", "count": 1, "distances_Å": {"B–O": 1.286}, "Hirshfeld_charge_e": 0.46, "Hirshfeld_spin": 0.55}], "angles_degrees": {"H–B–H": [116], "H–B–O": [122]}, "zero_point_energy_eV": 2.342, "atoms_Å": "B 0.000 0.000 0.000; H 0.642 0.111 -1.035; H -0.182 -1.139 0.406; C 0.547 2.366 2.364; C -0.659 2.170 1.489; O -0.498 1.023 0.600; H 0.354 3.236 2.997; H 1.441 2.568 1.772; H 0.714 1.505 3.013; H -1.587 1.940 2.024; H -0.866 2.992 0.796"}}], "notes_on_the_results": {"doubts": ["The singlet of BH2⁻ lies too close to its triplet to be sure of its spin.", "OEt keeps 1 imaginary mode, of up to 64i cm⁻¹, which pushing the atoms that way didn't remove."]}, "run_times": ["ωB97X-D3(BJ) relaxations of a neutral species, with its vibrations, and its single points in four functionals and with spin–orbit coupling, and its ions at that structure, its Hartree–Fock orbitals and its dipole in small fields, in PySCF, 5 runs (1 to 11 atoms): 6 to 513 s each on 4 vCPUs (AMD EPYC).", "CCSD(T) in a quadruple-zeta basis, in PySCF, 5 runs (10 to 11 atoms): 41 to 240 s each on 8 vCPUs (AMD EPYC).", "search over the ions' shapes, conformers and spins, with the learned potential OrbMol-v2, 4 runs (3 to 11 atoms): 17 to 68 s each on 4 vCPUs (AMD EPYC, Intel Xeon).", "ωB97X-D3(BJ) relaxations of a cation, with its vibrations, and its single points in four functionals and with spin–orbit coupling, in PySCF, 5 runs (1 to 11 atoms): 4 to 658 s each on 4 vCPUs (AMD EPYC, Intel Xeon).", "ωB97X-D3(BJ) relaxations of an anion, in PySCF (11 atoms): 361 s on 4 vCPUs (AMD EPYC).", "ωB97X-D3(BJ) relaxations of an anion, with its vibrations, and its single points in four functionals and with spin–orbit coupling, in PySCF, 4 runs (1 to 10 atoms): 4 to 328 s each on 4 vCPUs (AMD EPYC).", "CCSD(T) in a quadruple-zeta basis, in PySCF, 9 runs (1 to 8 atoms): 4 to 244 s each on 4 vCPUs (AMD EPYC)."]}